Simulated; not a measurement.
{"formula": "CaGa4Al", "space_group": "P6/mmm", "property": "orbital make-up of the electronic states", "method": {"name": "r²SCAN, with Löwdin's projections of the states", "program": "our DFT code", "known_error": "In our tests on 61 crystals, our DFT code and VASP agreed within 0.05 eV on a centre and 1 point on a share nine times in ten, but another choice of orbitals often changes a share by 10 to 60% of itself, and typically moves a centre by 0.1 eV, or by 0.3 for an early metal's d and 0.7 for a metal's p."}, "notes": ["Our DFT code projects the states on free atoms' orbitals, made orthogonal by Löwdin's method, and our own script averages over energy, so counts and shares are approximate.", "A shell's centre is the mean energy of the middle 80% of its filled states, over all its element's atoms, and its marks are the means around their 10% and 90% points. Its count includes its share of the bonds, so a formally empty shell has one too.", "Energies are from the Fermi level, and states are counted down to −17 eV. A shell may have gaps between its marks, so its centre is a mean and needn't be a level. Weight in a distant band can pull a mark far out, and the centre too.", "Densities of states are of both spins, and are converged to about 5%, except beside narrow peaks and in dips. Those at the Fermi level are averaged over about 0.1 eV, so beside a steep edge they take in its tail.", "The rest of the states lies in shells that aren't named, such as most elements' outer s, or in no orbital, as between the atoms. Most metals' empty p shells aren't projected on, so their neighbours' counts and shares take in part of that weight.", "The empty d shell of Ca is projected on for the shares, and not for the counts.", "The d shell of Ca is wide enough to take in part of the neighbours' states, so its weight at the Fermi level can be too high."], "structure": {"cell": {"a": 4.489, "c": 6.54}, "sites": [["Ca", "1a", 0, 0, 0], ["Ga", "4h", "1/3", "2/3", 0.2891], ["Al", "1b", 0, 0, 0.5]], "relaxed_in": "r²SCAN", "starting_structure": "a calculated one from the Alexandria database"}, "values": {"filled_shells": {"Ga 4s": {"electrons_per_atom": 1.2, "centre_eV": -6.11, "lower_mark_eV": -10.2, "upper_mark_eV": -1.6}, "Ga 4p": {"electrons_per_atom": 2.2, "centre_eV": -3.58, "lower_mark_eV": -8.4, "upper_mark_eV": -0.7}, "Al 3p": {"electrons_per_atom": 1.8, "centre_eV": -4.64, "lower_mark_eV": -9.7, "upper_mark_eV": -0.7}}, "states_at_the_fermi_level_per_eV_per_atom": 0.35, "mean_states_per_eV_per_atom_in_ranges_from_the_fermi_level": {"−1.5 to 0 eV": 0.38, "−0.3 to 0 eV": 0.33, "0 to 0.3 eV": 0.34, "0 to 1.5 eV": 0.34}, "shares_at_the_fermi_level_percent": {"Ga 4p": 55, "Ca 3d": 18, "Al 3p": 9, "Ga 4s": 9, "the rest": 9}, "states_at_the_fermi_level_per_eV_per_atom_of_its_element": {"Ca 3d": 0.36, "Ga 4s": 0.048, "Ga 4p": 0.28, "Al 3p": 0.2}}, "ground_state": {"method": "r²SCAN", "program": "our DFT code", "energy_above_hull_meV_per_atom": 103, "magnetic_order": "none"}, "notes_on_the_results": {"notes": ["Within 1.5 eV of the Fermi level the density of states, per eV and atom and averaged over about 0.1 eV, is highest (0.48) at +1.05 eV. Within 1.5 eV of the Fermi level it is lowest (0.24) at +0.45 eV."]}, "run_times": {"this_property": ["Our DFT code, r²SCAN single point with density of states, 2 runs (6 atoms, 486 k-points, 2,890-point k-mesh for the density of states): 18 to 19 s each on 4 vCPUs (AMD EPYC).", "Of these, the runs added for the analysis of the shells (methods run: r²SCAN) used 72 vCPU-seconds.", "Of these, the runs added for the analysis of the Fermi level (methods run: r²SCAN) used 76 vCPU-seconds.", "A calculation may also rest on runs that weren't added for it."]}}